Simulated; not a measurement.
{"formula": "AuAsS", "space_group": "Pca2_1", "property": "large polarons", "method": {"name": "r²SCAN+rVV10, by Fröhlich's model and Feynman's solution of it, from the band masses, the Born charges and the vibrations at Γ, with the response to a field in r²SCAN", "program": "dft", "known_error": "In our tests on six simple semiconductors and halides, the electrons' coupling lay within 20% of the value that follows from measurements in five (listed by Devreese, arXiv:cond-mat/0004497) and was half of it in CuCl (whose measured phonon we took from memory), and holes, edges of d or f bands and compounds of Pb, Bi or Po weren't tested."}, "notes": ["Spin–orbit coupling is left out. Where an edge is made of the levels of Au or As, other than s levels, it can change that carrier's mass severalfold, and the other values change with the mass.", "Masses are in electron masses, at the polar phonons' energy from each band edge, and α is the Fröhlich coupling. The model leaves out short-range forces, which can trap a carrier whatever its α.", "Here k is in the reciprocal vectors of the cell that is given."], "caution": "Some of these results are doubtful; see the notes after them.", "structure": {"cell": {"a": 7.948, "b": 5.825, "c": 5.666}, "sites": [["Au", "4a", 0.0016, 0.2494, 0], ["As", "4a", 0.0988, 0.1393, 0.4011], ["S", "4a", 0.0871, 0.6406, 0.1033]], "relaxed_in": "r²SCAN+rVV10", "starting_structure": "a calculated one from the Alexandria database"}, "values": {"electron_frohlich_coupling": null, "electron_polaron_binding_meV": null, "electron_polaron_mass_m_e": null, "hole_frohlich_coupling": null, "hole_polaron_binding_meV": null, "hole_polaron_mass_m_e": null, "mean_longitudinal_polar_phonon_meV": null}, "ground_state": {"method": "r²SCAN+rVV10", "program": "dft", "energy_above_hull_meV_per_atom": 5, "magnetic_order": "none"}, "notes_on_the_results": {"notes": ["A polar vibration is so soft that the coupling depends on small errors in the forces. The lowest polar one lies at 20 cm⁻¹, and its kinetic energy is 67% Au and 24% As. Adding (2.5 meV)² to the square of each vibration's energy changes the coupling by more than our limit of 8%.", "ε∞ is 14.19 and ε₀ is 16.2, and 1/ε∞ − 1/ε₀, as a mean over directions, is 0.00842. The longitudinal polar modes that screen most lie between 13 and 45 meV. One mean stands for them only roughly. Of all this, only ε∞ counts as a value.", "Electrons, at a point near k = (0, 0.5, 0.32): the conductivity mass is 0.38, and α uses ⟨√m⟩² = 0.41. Summed over the polar modes, α is 0.14, and with a mean phonon of 23 meV the length √(ħ/2mω) is 20.3 Å. The polaron is bound by 3.2 meV, and its mass is 0.39. With the band's anisotropy, the coupling is taken to add to the polaron's mass as α = 0.16 would in a round band. By direction and band, the masses run from about 0.21 to 0.66 or more, so one mass stands for them only roughly. None of these numbers for the electrons counts as a value, since they rest on that soft vibration.", "Holes, at a point near k = (0, 0, 0.29): the conductivity mass is 0.53, and α uses ⟨√m⟩² = 0.62. Summed over the polar modes, α is 0.17, and with a mean phonon of 23 meV the length √(ħ/2mω) is 16.2 Å. The polaron is bound by 3.9 meV, and its mass is 0.54. With the band's anisotropy, the coupling is taken to add to the polaron's mass as α = 0.21 would in a round band. By direction and band, the masses run from about 0.33 to 2.6 or more, so one mass stands for them only roughly. None of these numbers for the holes counts as a value, since they rest on that soft vibration, and since in r²SCAN+rVV10 another valley at a point near k = (0, 0.32, 0), or a flat stretch of the band, lies within 0.05 eV of their edge, and the model leaves that out.", "With so narrow a calculated gap, ε∞ and a light band's mass can be far off, and the polarons' values with them.", "The remaining notes are on the crystal's structure and ground state.", "At its size, the gap in r²SCAN+rVV10 is typically 20 to 40% too narrow, by our tests, and can be under half the real one."]}, "run_times": {"this_property": ["r²SCAN+rVV10 finite-difference Γ-point phonons with their ground state (12 atoms, 96 k-points): 15 min on 4 vCPUs (Intel Xeon Platinum 8124M).", "r²SCAN DFPT permittivity and Born charges with their ground state (12 atoms, 96 k-points, further k-points of its own for the field's response): 5.2 min on 4 vCPUs (Intel Xeon Platinum 8488C).", "r²SCAN+rVV10 single point with band energies, 2 runs (12 atoms, 96 k-points, bands at 106 k-points): 16 to 17 s each on 16 vCPUs (AMD EPYC).", "r²SCAN+rVV10 single point with band energies, 4 runs (12 atoms, 96 k-points): from 18 s (bands at 1 k-point) to 20 s (bands at 7 k-points) on 4 vCPUs (Intel Xeon), summing to 78 s.", "Together these used 94 vCPU-minutes."]}}